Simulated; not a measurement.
{"formula": "AgZn2GaSe4", "space_group": "I-42m", "property": "electric field gradients and quadrupole couplings", "method": {"name": "r²SCAN", "program": "dft", "known_error": "In our tests on 74 crystals, 83 quadrupole couplings of various elements lay typically 10% from the measured ones, and within 25% four times in five, though small ones can be far off."}, "notes": ["The gradients are for atoms at rest. Vzz is the tensor's principal value of largest size. A coupling is the size of eQVzz/h, for the isotope's tabulated quadrupole moment Q (Stone, IAEA, INDC(NDS)-0833, 2021).", "The remaining notes are on the crystal's structure and ground state.", "r²SCAN puts Cu's and Ag's filled d levels too high, so such a compound's gap is typically 0.6 to 1.1 eV too narrow, and can close."], "caution": "Some of these results are doubtful; see the notes after them.", "values": {"sites": {"Ag": {"Vzz_1e21_V_per_m2": 2.38, "asymmetry": 0.0}, "Zn": {"Vzz_1e21_V_per_m2": 1.15, "asymmetry": 0.0, "isotope": "67Zn", "quadrupole_coupling_size_MHz": 3.4, "highest_NQR_line_MHz": 1.02}, "Ga": {"Vzz_1e21_V_per_m2": -1.57, "asymmetry": 0.0, "Vzz_axis": "along c", "isotope": "69Ga", "quadrupole_coupling_size_MHz": 6.48, "highest_NQR_line_MHz": 3.24}, "Se": {"Vzz_1e21_V_per_m2": -13.3, "asymmetry": 0.97}}}, "structure": {"cell": {"a": 5.824, "c": 11.213}, "sites": [["Ag", "2a", 0, 0, 0], ["Zn", "4d", 0, 0.5, 0.25], ["Ga", "2b", 0, 0, 0.5], ["Se", "8i", 0.2346, 0.2346, 0.3707]], "relaxed_in": "r²SCAN", "starting_structure": "a calculated one from the Materials Project"}, "ground_state": {"method": "r²SCAN", "program": "dft", "energy_above_hull_meV_per_atom": 9, "magnetic_order": "none"}, "notes_on_the_results": {"notes": ["By Löwdin's projections, Ga's p orbital along the axis of Vzz holds 0.60 electrons, and the two across it 0.56 each on average. These counts move charge from anions to cations, so they compare only between sites with like neighbours, and to about 0.03 electron. So small an imbalance says little about the gradient.", "Where the asymmetry is near 1, Vzz's sign and axis say little.", "The remaining notes are on the crystal's structure and ground state.", "Learned potentials relaxed some other structures of this formula and put them higher, and DFT didn't calculate them, so one may still be lower."]}, "run_times": {"this_property": ["r²SCAN single point with electric field gradients (8 atoms, 200 k-points): 6 s on 4 vCPUs (AMD EPYC).", "r²SCAN single point (8 atoms, 200 k-points): 9 s on 4 vCPUs (AMD EPYC).", "Together these used 60 vCPU-seconds."]}}